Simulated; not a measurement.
{"formula": "K6Ti2O7", "space_group": "P2_1/c", "property": "refractive index and optical absorption", "method": {"name": "r²SCAN by independent particles, moved to HSE06's gap, without excitons, local fields, phonons or spin–orbit coupling", "program": "dft", "known_error": "In our tests on 54 crystals with direct gaps over 1.2 eV, it missed the refractive index measured below the gap by 3% on average, while Abbe numbers were about a quarter too high, and absorption near the edge was often only half the measured."}, "notes": ["The onsets share the error of HSE06's gap. In our tests on 35 oxides of early transition metals to which it gave over 4 eV, HSE06's gap was always wider than the measured one, mostly an edge of absorption, by 1.0 eV on average.", "The remaining notes are on the crystal's structure and ground state.", "In a wide-gap oxide of Ti, V, Nb, Ta, Mo or W, the gap in r²SCAN is typically 0 to 15% below the measured edge of absorption, by our tests."], "values": {"refractive_index_at_long_wavelengths": 1.67, "electronic_permittivity": 2.8, "refractive_index_at_589_nm": 1.7, "refractive_index_at_589_nm_by_polarisation": {"along b": 1.68, "at 49° from c": 1.7, "at 15° from a": 1.72}, "birefringence_at_long_wavelengths": 0.037, "birefringence_at_589_nm": 0.04, "abbe_number": 35, "onset_of_direct_absorption_at_1_per_μm_eV": 5.73, "onset_above_band_gap_eV": 0.7, "onset_of_direct_absorption_at_10_per_μm_eV": 6.07, "direct_absorption_at_589_nm_per_μm": 0, "efficiency_of_an_ideal_solar_cell_0.5_μm_thick_by_direct_absorption_percent": 0.0}, "structure": {"cell": {"a": 6.554, "b": 9.266, "c": 11.287, "beta": 123.37}, "sites": [["K", "4e", 0.09, 0.2047, 0.2187], ["K", "4e", 0.2949, 0.5261, 0.0455], ["K", "4e", 0.4427, 0.1563, 0.0669], ["Ti", "4e", 0.1913, 0.6447, 0.6337], ["O", "2a", 0, 0, 0], ["O", "4e", -0.0013, 0.6985, 0.0726], ["O", "4e", 0.2618, 0.5969, 0.8065], ["O", "4e", 0.4654, 0.6748, 0.6356]], "relaxed_in": "r²SCAN", "starting_structure": "a measured one from the Crystallography Open Database"}, "ground_state": {"method": "r²SCAN", "program": "dft", "energy_above_hull_meV_per_atom": 3, "magnetic_order": "none"}, "notes_on_the_results": {"notes": ["Every transition is moved up by 0.91 eV, which makes the least direct gap 5.04 eV, as in HSE06. That is also its band gap, to within 0.02 eV.", "The transition across r²SCAN's least direct gap, at Γ, is forbidden or nearly so: its Kane energy 2|p|²/m is under 0.01 eV. The first transition at that point whose mean Kane energy is 1 eV or more lies 1.32 eV higher.", "Direct absorption that is under 1 per μm, but can still matter in a thick piece, begins at the least direct gap of 5.04 eV.", "Some polarisation reaches 1 per μm at 5.66 eV, and at 5.87 eV all of them do, a spread of 0.21 eV. The first polarisation lies at 11° from a and the last nearly perpendicular to the ab plane, 87° apart.", "Up to 12 eV, the mean ε₂, smoothed by 0.1 eV, has peaks of 3.1 at 6.3 eV, 3.7 at 7.0 eV, 4.8 at 8.4 eV and 3.3 at 9.7 eV."]}, "run_times": {"this_property": ["HSE06 single point with band energies (30 atoms, 12 k-points, bands at 7 k-points): 60 s on 16 vCPUs (AMD EPYC).", "r²SCAN single point with independent-particle optics (30 atoms, 36 k-points, 251 bands, k·p interpolation between the k-points): 47 s on 16 vCPUs (AMD EPYC).", "r²SCAN single point with independent-particle optics (30 atoms, 36 k-points, 1 k-point for the optics, 80 empty bands): 21 s on 16 vCPUs (AMD EPYC).", "Together these used 34 vCPU-minutes."]}}